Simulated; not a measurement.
{"step": "Al(N(CH3)2)3* → Al(N(CH3)2)2* + N(CH3)2*", "covered_by": "iPr-amd*, 2 in the cell, or 1.2 a nm²", "abbreviations": {"iPr-amd": "N,N'-diisopropylacetamidinate, C8H17N2"}, "face": "NiAl(110)", "about": "Part of a network of reactions for the thermal atomic layer deposition of NiAl on itself. The slab was cut from the crystal at rev-vdW-DF2's lattice (a = 2.881 Å), and is 6.2 Å thick, with its lowest 50% of atoms held and Al and Ni outermost. In rev-vdW-DF2 it had the lowest surface energy of 8 endings of 5 low-index faces that aren't polar, each in its smallest cell, at chemical potentials midway between those of the film's equilibria with its two neighbouring solids. In rev-vdW-DF2's tests of this slab with Cl, CO and an adatom, a finer k-mesh than the energies' moved an energy of adsorption by up to 0.02 eV (1.2%), a wider cell (where the site was the same) by 0.01 eV (1.1%), and more held layers by 0.04 eV (2.9%), where the percentages are of those energies' mean size.", "method": "Plane-wave PAW DFT in our DFT code. rev-vdW-DF2 made the structures and vibrations, from starts that learned potentials proposed, and r²SCAN+rVV10, optB88-vdW and RPBE are single points on those structures. optB88-vdW is close kin to rev-vdW-DF2, so their agreement shows little. RPBE has no dispersion, so it binds large fragments too weakly, to the slab and to each other. A star marks what is adsorbed. Energies are electronic, with no zero-point energy unless they say so. PET-MAD ran with D3 dispersion. The slab is Al56Ni56, with its lowest 56 atoms held, in a cell of 1.64 nm² by 25 Å, with a dipole correction. Its k-mesh is 2×2 shifted for structures and 3×3 for energies, which are extrapolated from a Gaussian smearing of 0.2 eV. Each energy had a search for lower electronic states. rev-vdW-DF2's also tested for a magnet, and the other methods have spin only where it found one. In a bond or a structure the slab's atoms are marked (s) and the layer's (l), and z is from the slab's highest atom under the layer alone. Atoms count as bonded within 1.22 times the sum of their covalent radii plus 0.1 Å, and hollows of different stacking aren't told apart. Wavenumbers are with the slab held still, so by the reduced mass the stretch of a bond to one of its atoms is too low, by up to about half where that atom is much the lighter. The layer is held still too, so the stretch of a heavy atom's bond to one of its light atoms can be several times too low. The layer's copies are spectators, and whatever the equation names is added to them. Every structure has that same count, which stay whole on the slab but are arranged anew, and its energy is taken against the layer alone, as its own search arranged it, which needn't be the lowest way. What is added can squeeze the spectators into the rest of a small cell, which can cost more than on a wide face at this coverage. Only a metal atom that is added, bare or in a complex, may bond to spectators, and not if one of its ligands is their like. Any other bond to one counts as another species, and so as another step. Whether such a layer would form, or last at a process's temperature, isn't tested here. Each reactant and product is at its lowest found, in a cell of its own with the whole layer. But Al(N(CH3)2)3* was sought by landing the free molecule, so a lower form may lie behind a barrier. A path may pass through such a form, and the values still count from the given one.", "the_layer_alone_in_rev-vdW-DF2": {"copies_by_their_bonds": {"N to 1 Al (×2)": 2}}, "search": "The learned potential PET-MAD began 18 scans and 40 guesses with the bonds half made, tried tops in 64 further arrangements of the spectators, and refined the lowest. DFT tried 3 of its lowest paths, and a lower one may exist. Moves between sites, of the spectators too, are taken to be faster than the step.", "known_errors": ["Against 15 barriers of small molecules on Ru, Rh, Ir and NiAl, derived from measurements (three are those of functionals that match molecular beams, one of them RPBE), the mean absolute error was 0.41 eV (46% of the mean size) in rev-vdW-DF2, 0.50 (55%) in r²SCAN+rVV10, 0.35 (39%) in optB88-vdW and 0.16 (18%) in RPBE. On average rev-vdW-DF2 put the 7 from the gas 0.56 eV (77%) too low, the 5 splittings on the surface 0.29 eV (31%) too low and the 3 recombinations 0.28 eV (22%) too high. In rev-vdW-DF2, 29 differences between them of over 0.2 eV (0.87 on average) were 58% off, and 86% had the right sign. So rev-vdW-DF2 missed our pass mark (0.2 eV and 25%, with differences under 50% off and 85% right in sign). RPBE met it. Trends between faces are barely tested. No measured case had a halogen, a precursor or a large ligand, or was on Mo or a silicide.", "In all 26 whole reactions that were checked against tabulated enthalpies (of metal halides, carbonyls and RuO₄), all four methods put the way from the gaseous precursor to the film too far uphill, by a mean 1.6 to 1.9 eV a molecule (47% to 57% of the mean size). Their spread doesn't show this error, and how it's shared among the steps is unknown.", "That check is of clean faces. Among spectators only two values were checked, water's binding among O on Ru and CO's barrier to burning among O on Rh (with 0.44 of a layer, against the measured 0.5), and the mean absolute error was 0.18 eV (20% of the mean size) in rev-vdW-DF2, 0.33 (37%) in r²SCAN+rVV10, 0.18 (21%) in optB88-vdW and 0.27 (30%) in RPBE. These are too few for a pass.", "A lower arrangement may exist. A fragment that is no step's reactant has seldom had such a start.", "Of 161 random states and tops on covered faces, a search twice as long from another seed found one lower by over 0.1 eV for 29 (18%), by 1.12 eV at most, and only a higher one for 25. It found one for 1 of the 2 that had none.", "In 14 random cases with no spin in the narrower cells, VASP's r²SCAN+rVV10 gave the saddles' heights over their two ends within 0.008 eV of this program's on average (1.0% of their mean size), and 0.04 eV at worst."], "outcome": "The top is a saddle that was converged on DFT's forces, with a negative curvature along its mode. DFT relaxations from its two sides gave the structures before and after it. Those could stop at 0.05 eV/Å, so either may be a shelf and no true minimum.", "top_above_the_reactants_eV": {"covered": {"rev-vdW-DF2": 0.82, "r²SCAN+rVV10": 0.86, "optB88-vdW": 0.83, "RPBE": 0.8, "range": "0.06 eV, 7% of their mean size (0.04 eV without RPBE)"}, "clean": {"rev-vdW-DF2": 0.69, "r²SCAN+rVV10": 0.75, "optB88-vdW": 0.71, "RPBE": 0.64}}, "top_above_the_free_molecule_eV": {"covered": {"rev-vdW-DF2": -0.83, "r²SCAN+rVV10": -1.01, "optB88-vdW": -1.06, "RPBE": 2.12, "range": "3.18 eV, 253% of their mean size (0.23 eV without RPBE)", "signs": "differ, but only by RPBE's"}, "clean": {"rev-vdW-DF2": -1.88, "r²SCAN+rVV10": -2.01, "optB88-vdW": -1.98, "RPBE": -0.11}}, "rise_of_the_top_from_the_clean_face_eV": {"rev-vdW-DF2": 1.05, "r²SCAN+rVV10": 1.0, "optB88-vdW": 0.92, "RPBE": 2.23, "range": "1.31 eV, 101% of their mean size (0.13 eV without RPBE)", "signs": "agree"}, "rates": {"about": "By transition-state theory, at kT/h over the highest in free energy of the top and the two sides, with no tunnelling, diffusion or count of equivalent paths. Where two fragments meet, a constant is per site, and is to be multiplied by both coverages. The adsorbate's atoms vibrate harmonically on a rigid slab, with imaginary modes and those under 50 cm⁻¹ raised to that, which understates the entropy of what is loosely bound. They leave out the layer's own vibrations and the entropy of its arrangements. The products apart have no energy here, so no rise to them is counted.", "°C": [200, 300, 400], "forward": {"rev-vdW-DF2_zero_point_change_to_the_top_eV": -0.03, "rev-vdW-DF2_prefactor_over_the_top_at_300_°C_per_s": "1.5e+13", "log10_rate_constant_per_s": {"rev-vdW-DF2": [4.7, 6.2, 7.3], "r²SCAN+rVV10": [4.3, 5.9, 7.0], "optB88-vdW": [4.6, 6.1, 7.2], "RPBE": [4.9, 6.4, 7.4], "range": [0.6, 0.5, 0.4], "range_without_RPBE": [0.4, 0.3, 0.3]}}, "from_the_gas": {"about": "Of an ideal gas that is trapped at every collision, and then either leaves or takes this step, on 15 sites a nm². It assumes a free way to where the path begins, which may be a ready hole in the layer, so the real chance may be orders of magnitude lower.", "collisions_per_site_and_s_at_10_Pa": [6400.0, 5800.0, 5400.0], "log10_chance_per_collision_if_the_way_in_is_free": {"rev-vdW-DF2": [0.0, -0.5, -1.2], "r²SCAN+rVV10": [0.0, 0.0, -0.2], "optB88-vdW": [0.0, 0.0, -0.1], "RPBE": [-30.3, -26.2, -23.3], "range": [30.3, 26.2, 23.2], "range_without_RPBE": [0.0, 0.5, 1.1]}}}, "in_rev-vdW-DF2": {"apart": {"Al(N(CH3)2)3*": "Al to 2 Al and 1 Ni; N to 1 Al (×2)"}, "along_the_path": {"before": {"eV_against_the_top_on_the_structures_mesh": -0.81, "parting_Al1–N24_Å": 1.98, "bonded": "Al to 2 Al and 1 Ni; N to 1 Al (×2)"}, "top": {"eV_against_the_top_on_the_structures_mesh": 0.0, "parting_Al1–N24_Å": 3.15, "bonded": "Al to 2 Al and 1 Ni; N to 1 Al (×2)"}, "after": {"eV_against_the_top_on_the_structures_mesh": -0.07, "parting_Al1–N24_Å": 3.58, "bonded": "Al to 2 Al and 1 Ni; N to 1 Al; N to 1 Al and 1 Ni"}}, "at_the_top": {"bonds_to_the_slab_Å": {"Al1–Ni(s)": [2.29], "Al1–Al(s)": [2.81, 2.94], "N15–Al(s)": [2.11], "N24–Al(s)": [1.93]}, "own_bonds_Å": {"Al1–N6": 1.8, "C2–N6": 1.45, "N6–C7": 1.45, "Al1–N15": 1.94, "C11–N15": 1.47, "N15–C16": 1.48, "C20–N24": 1.46, "N24–C25": 1.47}, "bader_charge_e": -0.4, "bader_charges_e": {"Al1": 2.04, "C2": 0.36, "N6": -1.4, "C7": 0.36, "C11": 0.3, "N15": -1.48, "C16": 0.28, "C20": 0.32, "N24": -1.31, "C25": 0.29}, "work_function_eV": {"the_layer_alone": 3.48, "with_it": 3.24}, "wavenumbers_cm-1": "102i 54 79 89 100 112 124 134 169 180 190 199 213 217 223 245 251 255 269 288 295 302 310 371 386 404 438 505 517 639 891 917 981 1020 1029 1058 1067 1069 1082 1098 1115 1122 1128 1129 1164 1201 1206 1256 1366 1377 1388 1391 1398 1404 1409 1412 1416 1419 1420 1425 1434 1438 1443 1446 1448 1464 2837 2840 2845 2859 2867 2869 2879 2885 2919 2924 2924 2946 2949 2953 2963 2964 3032 3083", "to_the_nearest_spectators_Å": ["H14–H(l) 2.12", "H10–H(l) 2.16"], "structure_Å": "Al1 0.00 0.00 1.86; C2 0.16 0.10 4.75; H3 0.26 -0.79 5.41; H4 -0.91 0.31 4.64; H5 0.61 0.96 5.30; N6 0.80 -0.10 3.47; C7 2.21 -0.37 3.64; H8 2.73 0.47 4.15; H9 2.70 -0.52 2.66; H10 2.38 -1.27 4.25; C11 -2.66 1.25 2.73; H12 -2.53 1.22 3.83; H13 -2.34 2.22 2.35; H14 -3.74 1.16 2.50; N15 -1.93 0.16 2.06; C16 -2.44 -1.12 2.58; H17 -2.31 -1.18 3.68; H18 -3.52 -1.23 2.35; H19 -1.93 -1.98 2.10; C20 -0.41 3.75 2.49; H21 -0.57 3.17 3.42; H22 -0.08 4.76 2.77; H23 -1.36 3.85 1.95; N24 0.58 3.09 1.64; C25 1.81 2.94 2.43; H26 1.58 2.45 3.40; H27 2.55 2.33 1.90; H28 2.26 3.93 2.65; Al(s) 0.35 2.20 -0.06; Al(s) -2.03 0.49 -0.02; Ni(s) 0.44 -0.30 -0.37; H(l) -5.32 -0.12 3.12; H(l) 4.40 -2.02 4.20"}}, "notes": ["In RPBE the reactant lies above the free molecule at this structure, so barriers and rates from that state mean little there."], "doubts": ["The barrier to getting through the layer from the gas has no estimate here, and may be what limits this step."], "run_times": ["a search for a fragment's layers with the learned potential PET-MAD (274 atoms): 4,321 s on 16 vCPUs (AMD EPYC).", "anneals by molecular dynamics, and relaxations with a learned potential, and not DFT (166 atoms): 145 s on one shared H100.", "relaxations with a learned potential, and not DFT (166 atoms): 3 s on one shared H100.", "rev-vdW-DF2 relaxation of a slab in our DFT code, 4 runs (166 atoms): 204 to 1,444 s each on 16 vCPUs (AMD EPYC, Intel Xeon).", "rev-vdW-DF2 single point on a slab in our DFT code, with a search for lower electronic states, 4 runs (166 to 194 atoms): 44 to 1,193 s each on 16 vCPUs (AMD EPYC, Intel Xeon).", "a search for a fragment's poses with the learned potential PET-MAD (140 atoms): 2,565 s on 16 vCPUs (AMD EPYC).", "a search for a step's saddles with the learned potential PET-MAD, 2 runs (140 to 194 atoms): 1,501 to 2,669 s each on 16 vCPUs (AMD EPYC).", "a search for a fragment's poses among spectators with the learned potential PET-MAD (194 atoms): 4,225 s on 16 vCPUs (Intel Xeon).", "rev-vdW-DF2 search for a saddle and its ends in our DFT code, with the learned potential PET-MAD choosing the steps (194 atoms): 3,991 s on 16 vCPUs (AMD EPYC).", "r²SCAN+rVV10 single point on a slab in our DFT code, with a search for lower electronic states, 2 runs (166 to 194 atoms): 416 to 523 s each on 16 vCPUs (Intel Xeon).", "optB88-vdW single point on a slab in our DFT code, with a search for lower electronic states, 2 runs (166 to 194 atoms): 57 to 85 s each on 16 vCPUs (AMD EPYC).", "RPBE single point on a slab in our DFT code, with a search for lower electronic states, 2 runs (166 to 194 atoms): 65 to 125 s each on 16 vCPUs (AMD EPYC, Intel Xeon).", "rev-vdW-DF2 force constants of an adsorbate by finite differences in our DFT code, 5 runs (194 atoms): 956 to 2,136 s each on 16 vCPUs (AMD EPYC, Intel Xeon)."]}